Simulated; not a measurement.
{"formula": "MgHgI3", "space_group": "C2/m", "property": "orbital make-up of the electronic states", "method": {"name": "r²SCAN+rVV10, with Löwdin's projections of the states", "program": "our DFT code", "known_error": "In our tests on 61 crystals, our DFT code and VASP agreed within 0.05 eV on a centre and 1 point on a share nine times in ten, but another choice of orbitals often changes a share by 10 to 60% of itself, and typically moves a centre by 0.1 eV, or by 0.3 for an early metal's d and 0.7 for a metal's p."}, "notes": ["Our DFT code projects the states on free atoms' orbitals, made orthogonal by Löwdin's method, and our own script averages over energy, so counts and shares are approximate.", "A shell's centre is the mean energy of the middle 80% of its filled states, over all its element's atoms, and its marks are the means around their 10% and 90% points. Its count includes its share of the bonds, so a formally empty shell has one too.", "Energies are from the valence-band top, and states are counted down to −17 eV. A shell may have gaps between its marks, so its centre is a mean and needn't be a level. Weight in a distant band can pull a mark far out, and the centre too.", "The shares of the highest filled and the lowest empty state are means over any states that are degenerate with them. Those within 0.3 eV can differ, since a flatter band nearby can outweigh that state.", "These states are calculated without spin–orbit coupling, which would split Hg 5d and I 5p.", "The remaining notes are on the crystal's structure and ground state.", "The gap of a halide in r²SCAN+rVV10 is typically 25 to 35% too narrow, by our tests.", "With spin–orbit coupling a gap in r²SCAN+rVV10 is usually too narrow, so it needn't be nearer the real one than the gap without."], "caution": "Some of these results are doubtful; see the notes after them.", "structure": {"cell": {"a": 20.397, "b": 4.177, "c": 9.228, "beta": 107.2}, "sites": [["Mg", "4i", 0.171, 0, 0.5465], ["Hg", "4i", 0.4623, 0, 0.0927], ["I", "4i", 0.1221, 0, 0.8324], ["I", "4i", 0.2328, 0, 0.298], ["I", "4i", 0.4221, 0, 0.5861]], "relaxed_in": "r²SCAN+rVV10", "starting_structure": "a calculated one from the Alexandria database"}, "values": {"filled_shells": {"Hg 5d": {"electrons_per_atom": 10.0, "centre_eV": -6.06, "lower_mark_eV": -7.0, "upper_mark_eV": -5.3}, "I 5p": {"electrons_per_atom": 5.6, "centre_eV": -1.89, "lower_mark_eV": -3.8, "upper_mark_eV": -0.7}}, "shares_within_0.3_eV_of_the_valence_band_top_percent": {"I 5p": 84, "Hg 5d": 1, "the rest": 15}, "shares_within_0.3_eV_of_the_conduction_band_bottom_percent": {"I 5p": 30, "Hg 5d": 1, "the rest": 69}, "shares_of_the_highest_filled_state_percent": {"I 5p": 84, "Hg 5d": 1, "the rest": 15}, "shares_of_the_lowest_empty_state_percent": {"I 5p": 29, "Hg 5d": 1, "the rest": 70}}, "ground_state": {"method": "r²SCAN+rVV10", "program": "our DFT code", "energy_above_hull_meV_per_atom": 66, "magnetic_order": "none"}, "notes_on_the_results": {"notes": ["The rest of the states lies in shells that aren't named, such as most elements' outer s, or in no orbital, as between the atoms. At the conduction-band bottom it is so large that the named shells are a poor description. Most metals' empty p shells aren't projected on, so their neighbours' counts and shares take in part of that weight.", "The remaining notes are on the crystal's structure and ground state.", "The crystal's relaxation moved far from the starting structure.", "The crystal's strongest bonds, judged by their lengths, formed chains before its relaxation, and now form a three-dimensional network."]}, "run_times": {"this_property": ["Our DFT code, r²SCAN+rVV10 single point with density of states (10 atoms, 108 k-points, 1,372-point k-mesh for the density of states): 1.7 min on 16 vCPUs (Intel Xeon)."]}}